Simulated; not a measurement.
{"step": "Rh(acac)(CO)2* → Rh(acac)(CO)* + CO*", "covered_by": "H*, 16 in the cell, or 10.2 a nm²", "abbreviations": {"acac": "acetylacetonate, C5H7O2"}, "face": "Rh(111)", "about": "Part of a network of reactions for the thermal atomic layer deposition of Rh on itself. The slab was cut from the crystal at rev-vdW-DF2's lattice (a = 3.811 Å), and is 6.6 Å thick, with its lowest 50% of atoms held. In rev-vdW-DF2's tests of this slab with Cl, CO and an adatom, a finer k-mesh than the energies' moved an energy of adsorption by up to 0.01 eV (0.6%), a wider cell (where the site was the same) by 0.04 eV (2.1%), and more held layers by 0.06 eV (3.0%), where the percentages are of those energies' mean size. The clean slab has no moment in rev-vdW-DF2, but r²SCAN+rVV10 has a magnetic state that is 3 meV an atom lower, which isn't used.", "method": "Plane-wave PAW DFT in our DFT code. rev-vdW-DF2 made the structures and vibrations, from starts that learned potentials proposed, and r²SCAN+rVV10, optB88-vdW and RPBE are single points on those structures. optB88-vdW is close kin to rev-vdW-DF2, so their agreement shows little. RPBE has no dispersion, so it binds large fragments too weakly, to the slab and to each other. A star marks what is adsorbed. Energies are electronic, with no zero-point energy unless they say so. PET-MAD ran with D3 dispersion. The slab is Rh100, with its lowest 50 atoms held, in a cell of 1.57 nm² by 25 Å, with a dipole correction. Its k-mesh is 2×2 shifted for structures and 3×3 for energies, which are extrapolated from a Gaussian smearing of 0.2 eV. Each energy had a search for lower electronic states. rev-vdW-DF2's also tested for a magnet, and the other methods have spin only where it found one. In a bond or a structure the slab's atoms are marked (s) and the layer's (l), and z is from the slab's highest atom under the layer alone. Atoms count as bonded within 1.22 times the sum of their covalent radii plus 0.1 Å, and hollows of different stacking aren't told apart. Wavenumbers are with the slab held still, so by the reduced mass the stretch of a bond to one of its atoms is too low, by up to about half where that atom is much the lighter. The layer is held still too, so the stretch of a heavy atom's bond to one of its light atoms can be several times too low. The layer's copies are spectators, and whatever the equation names is added to them. Every structure has that same count, which stay whole on the slab but are arranged anew, and its energy is taken against the layer alone, as its own search arranged it, which needn't be the lowest way. What is added can squeeze the spectators into the rest of a small cell, which can cost more than on a wide face at this coverage. Only a metal atom that is added, bare or in a complex, may bond to spectators, and not if one of its ligands is their like. Any other bond to one counts as another species, and so as another step. Whether such a layer would form, or last at a process's temperature, isn't tested here. Each reactant and product is at its lowest found, in a cell of its own with the whole layer. But Rh(acac)(CO)2* was sought by landing the free molecule, so a lower form may lie behind a barrier. A path may pass through such a form, and the values still count from the given one.", "the_layer_alone_in_rev-vdW-DF2": {"copies_by_their_bonds": {"H to 3 Rh": 16}}, "search": "The learned potential PET-MAD began 18 scans and 40 guesses with the bonds half made, tried tops in 112 further arrangements of the spectators, and refined the lowest. DFT tried 4 of its lowest paths, and a lower one may exist. Moves between sites, of the spectators too, are taken to be faster than the step.", "known_errors": ["Against 15 barriers of small molecules on Ru, Rh, Ir and NiAl, derived from measurements (three are those of functionals that match molecular beams, one of them RPBE), the mean absolute error was 0.41 eV (46% of the mean size) in rev-vdW-DF2, 0.50 (55%) in r²SCAN+rVV10, 0.35 (39%) in optB88-vdW and 0.16 (18%) in RPBE. On average rev-vdW-DF2 put the 7 from the gas 0.56 eV (77%) too low, the 5 splittings on the surface 0.29 eV (31%) too low and the 3 recombinations 0.28 eV (22%) too high. In rev-vdW-DF2, 29 differences between them of over 0.2 eV (0.87 on average) were 58% off, and 86% had the right sign. So rev-vdW-DF2 missed our pass mark (0.2 eV and 25%, with differences under 50% off and 85% right in sign). RPBE met it. Trends between faces are barely tested. No measured case had a halogen, a precursor or a large ligand, or was on Mo or a silicide.", "In all 26 whole reactions that were checked against tabulated enthalpies (of metal halides, carbonyls and RuO₄), all four methods put the way from the gaseous precursor to the film too far uphill, by a mean 1.6 to 1.9 eV a molecule (47% to 57% of the mean size). Their spread doesn't show this error, and how it's shared among the steps is unknown.", "That check is of clean faces. Among spectators only two values were checked, water's binding among O on Ru and CO's barrier to burning among O on Rh (with 0.44 of a layer, against the measured 0.5), and the mean absolute error was 0.18 eV (20% of the mean size) in rev-vdW-DF2, 0.33 (37%) in r²SCAN+rVV10, 0.18 (21%) in optB88-vdW and 0.27 (30%) in RPBE. These are too few for a pass.", "A lower arrangement may exist. A fragment that is no step's reactant has seldom had such a start.", "Of 161 random states and tops on covered faces, a search twice as long from another seed found one lower by over 0.1 eV for 29 (18%), by 1.12 eV at most, and only a higher one for 25. It found one for 1 of the 2 that had none.", "In 14 random cases with no spin in the narrower cells, VASP's r²SCAN+rVV10 gave the saddles' heights over their two ends within 0.008 eV of this program's on average (1.0% of their mean size), and 0.04 eV at worst."], "outcome": "The top is a saddle that was converged on DFT's forces, with a negative curvature along its mode. DFT relaxations from its two sides gave the structures before and after it. Those could stop at 0.05 eV/Å, so either may be a shelf and no true minimum.", "top_above_the_reactants_eV": {"covered": {"rev-vdW-DF2": 0.29, "r²SCAN+rVV10": 0.28, "optB88-vdW": 0.3, "RPBE": 0.29, "range": "0.02 eV, 7% of their mean size (0.02 eV without RPBE)"}, "clean": {"rev-vdW-DF2": 0.24, "r²SCAN+rVV10": 0.23, "optB88-vdW": 0.25, "RPBE": 0.24}}, "top_above_the_free_molecule_eV": {"covered": {"rev-vdW-DF2": -2.62, "r²SCAN+rVV10": -3.24, "optB88-vdW": -2.66, "RPBE": -0.11, "range": "3.13 eV, 145% of their mean size (0.62 eV without RPBE)", "signs": "agree"}, "clean": {"rev-vdW-DF2": -3.03, "r²SCAN+rVV10": -3.71, "optB88-vdW": -3.02, "RPBE": -0.44}}, "rise_of_the_top_from_the_clean_face_eV": {"rev-vdW-DF2": 0.42, "r²SCAN+rVV10": 0.47, "optB88-vdW": 0.36, "RPBE": 0.32, "range": "0.15 eV, 38% of their mean size (0.11 eV without RPBE)", "signs": "agree"}, "entrance": "PET-MAD pressed the molecule through the layer onto the slab and lifted it off in several ways, and DFT relaxed only the highest point of the lowest one or two, with the height of its centre held and springs that keep its bonds from stretching far, which can raise it. A point whose layer then moved by over 0.8 Å is passed over, so the easiest way in may be lower. It lay 3.0 Å from the slab, and at -0.90 eV against the free molecule in rev-vdW-DF2. So no clear barrier over the gas was seen, but the potential may hide one further in.", "rates": {"about": "By transition-state theory, at kT/h over the highest in free energy of the top and the two sides, with no tunnelling, diffusion or count of equivalent paths. Where two fragments meet, a constant is per site, and is to be multiplied by both coverages. The adsorbate's atoms vibrate harmonically on a rigid slab, with imaginary modes and those under 50 cm⁻¹ raised to that, which understates the entropy of what is loosely bound. They leave out the layer's own vibrations and the entropy of its arrangements. The products apart have no energy here, so no rise to them is counted.", "°C": [200, 300, 400], "forward": {"rev-vdW-DF2_zero_point_change_to_the_top_eV": -0.02, "rev-vdW-DF2_prefactor_over_the_top_at_300_°C_per_s": "1.0e+13", "log10_rate_constant_per_s": {"rev-vdW-DF2": [10.1, 10.6, 11.0], "r²SCAN+rVV10": [10.2, 10.8, 11.1], "optB88-vdW": [10.0, 10.6, 11.0], "RPBE": [10.1, 10.6, 11.0], "range": [0.2, 0.2, 0.1], "range_without_RPBE": [0.2, 0.2, 0.1]}}, "from_the_gas": {"about": "Of an ideal gas that is trapped at every collision, and then either leaves or takes this step, on 15 sites a nm². It assumes a free way to where the path begins, which may be a ready hole in the layer, so the real chance may be orders of magnitude lower.", "collisions_per_site_and_s_at_10_Pa": [5000.0, 4600.0, 4200.0], "log10_chance_per_collision_if_the_way_in_is_free": {"rev-vdW-DF2": [0.0, 0.0, 0.0], "r²SCAN+rVV10": [0.0, 0.0, 0.0], "optB88-vdW": [0.0, 0.0, 0.0], "RPBE": [-5.5, -5.6, -5.7], "range": [5.5, 5.6, 5.7], "range_without_RPBE": [0.0, 0.0, 0.0]}}}, "in_rev-vdW-DF2": {"apart": {"Rh(acac)(CO)2*": "Rh to 3 Rh; C to 1 Rh (×3)"}, "along_the_path": {"before": {"eV_against_the_top_on_the_structures_mesh": -0.3, "parting_Rh1–C16_Å": 2.06, "bonded": "Rh to 3 Rh; C to 1 Rh (×3)"}, "top": {"eV_against_the_top_on_the_structures_mesh": 0.0, "parting_Rh1–C16_Å": 3.05, "bonded": "Rh to 3 Rh; C to 1 Rh (×3)"}, "after": {"eV_against_the_top_on_the_structures_mesh": -0.21, "parting_Rh1–C16_Å": 3.68, "bonded": "Rh to 3 Rh; C to 1 Rh (×2); C to 3 Rh"}}, "at_the_top": {"bonds_to_the_slab_Å": {"Rh1–Rh(s)": [2.48, 2.65, 2.86], "C8–Rh(s)": [2.26], "C16–Rh(s)": [1.86], "C18–Rh(s)": [1.97]}, "own_bonds_Å": {"C2–C6": 1.5, "Rh1–O7": 2.08, "C6–O7": 1.27, "C6–C8": 1.47, "C8–C10": 1.46, "C10–C11": 1.5, "Rh1–O15": 2.07, "C10–O15": 1.27, "C16–O17": 1.16, "Rh1–C18": 1.98, "C18–O19": 1.18}, "bader_charge_e": -0.18, "bader_charges_e": {"Rh1": 0.59, "C2": 0.01, "C6": 0.8, "O7": -1.07, "C8": -0.12, "C10": 0.79, "C11": 0.01, "O15": -1.05, "C16": 0.9, "O17": -1.1, "C18": 0.84, "O19": -1.08}, "work_function_eV": {"the_layer_alone": 5.46, "with_it": 4.92}, "wavenumbers_cm-1": "114i 47 54 58 69 83 109 125 154 155 162 171 178 213 228 237 248 256 279 355 384 408 433 434 444 471 500 575 602 663 825 892 921 969 981 991 1002 1149 1201 1328 1337 1345 1394 1400 1417 1423 1456 1489 1814 1920 2923 2938 2992 3012 3022 3053 3058", "to_the_nearest_spectators_Å": ["H13–H(l) 2.32", "H5–H(l) 2.55", "H14–H(l) 2.62"], "structure_Å": "Rh1 0.00 0.00 2.08; C2 -1.62 3.84 3.28; H3 -1.35 4.00 4.34; H4 -1.48 4.79 2.75; H5 -2.67 3.53 3.23; C6 -0.71 2.77 2.75; O7 -1.12 1.57 2.86; C8 0.64 3.15 2.35; H9 0.85 4.21 2.55; C10 1.70 2.27 2.83; C11 2.95 2.87 3.42; H12 2.79 2.98 4.51; H13 3.15 3.87 3.00; H14 3.80 2.21 3.26; O15 1.59 1.01 2.93; C16 -2.47 -1.77 1.82; O17 -2.81 -1.96 2.91; C18 1.07 -1.67 2.04; O19 1.47 -2.35 2.91; Rh(s) 1.01 -1.42 0.08; Rh(s) -0.36 0.97 -0.18; Rh(s) -1.67 -1.35 0.19; Rh(s) 0.96 3.24 0.12; H(l) 3.64 4.82 0.94; H(l) -3.02 2.51 0.92; H(l) 5.01 2.48 0.95"}}, "run_times": ["a search for a fragment's layers with the learned potential PET-MAD (137 atoms): 1,607 s on 16 vCPUs (AMD EPYC).", "anneals by molecular dynamics, and relaxations with a learned potential, and not DFT (116 atoms): 69 s on one shared H100.", "relaxations with a learned potential, and not DFT (116 atoms): 1 s on one shared H100.", "rev-vdW-DF2 relaxation of a slab in our DFT code, 4 runs (116 atoms): 57 to 90 s each on 16 vCPUs (AMD EPYC).", "rev-vdW-DF2 single point on a slab in our DFT code, with a search for lower electronic states, 4 runs (116 to 135 atoms): 55 to 1,149 s each on 16 vCPUs (AMD EPYC).", "a search for a fragment's poses with the learned potential PET-MAD (119 atoms): 940 s on 16 vCPUs (AMD EPYC).", "a search for a step's saddles with the learned potential PET-MAD, 2 runs (119 to 135 atoms): 701 to 1,786 s each on 16 vCPUs (AMD EPYC).", "a search for a fragment's poses among spectators with the learned potential PET-MAD (135 atoms): 1,061 s on 16 vCPUs (AMD EPYC).", "rev-vdW-DF2 search for a saddle and its ends in our DFT code, with the learned potential PET-MAD choosing the steps (135 atoms): 1,870 s on 16 vCPUs (AMD EPYC).", "r²SCAN+rVV10 single point on a slab in our DFT code, with a search for lower electronic states, 2 runs (116 to 135 atoms): 367 to 405 s each on 16 vCPUs (AMD EPYC).", "optB88-vdW single point on a slab in our DFT code, with a search for lower electronic states, 2 runs (116 to 135 atoms): 78 to 126 s each on 16 vCPUs (AMD EPYC).", "RPBE single point on a slab in our DFT code, with a search for lower electronic states, 2 runs (116 to 135 atoms): 70 to 89 s each on 16 vCPUs (AMD EPYC).", "rev-vdW-DF2 force constants of an adsorbate by finite differences in our DFT code, 4 runs (135 atoms): 1,014 to 1,291 s each on 16 vCPUs (AMD EPYC)."]}